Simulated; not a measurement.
{"formula": "Ba2SrSb2", "space_group": "P2_1/c", "property": "surface energy and band edges", "of": {"face": "(0 1 0)", "termination": "Ba, with Ba at 0.28 Å and Sr at 1.08 Å beneath it as cut"}, "method": {"name": "r²SCAN+rVV10 on a slab, with HSE06 for the band edges that are marked so", "program": "dft", "known_error": "In our tests on ten faces, ionisation energies were on average 0.4 eV off in HSE06 and 0.8 in r²SCAN, and up to 1.1 and 1.7 too low (MgO), and seven faces' affinities 0.3 and 0.4 eV off on average, and up to 0.9 and 1.2; the surface energy is untested."}, "notes": ["The band edges are the crystal's own, and leave out the face's states in the gap.", "The slab is bare and stoichiometric. A learned potential (PET-OMat) chose its cut and starting positions, from which r²SCAN+rVV10 relaxed it, with its middle held. A reconstruction may have been missed.", "The values leave out spin–orbit coupling.", "The remaining notes are on the crystal's structure and ground state.", "The gap in r²SCAN+rVV10 is typically 20 to 30% too narrow, by our tests."], "caution": "Some of these results are doubtful; see the notes after them.", "values": {"surface_energy_J_per_m2": 0.62, "ionisation_energy_eV": 2.79, "electron_affinity_eV": 1.31, "ionisation_energy_hse06_eV": 2.93, "electron_affinity_hse06_eV": 1.14, "gap_at_face_eV": 1.37, "empty_surface_states_below_conduction_bottom_eV": 0.11, "tensile_surface_stress_averaged_over_directions_N_per_m": 0.0, "outer_atoms_move_out_from_slab_middle_A": {"Ba": -0.77}}, "structure": {"cell": {"a": 11.081, "b": 8.969, "c": 8.807, "beta": 94.94}, "sites": [["Ba", "4e", 0.0759, 0.2302, 0.0233], ["Ba", "4e", 0.313, 0.6992, 0.976], ["Sr", "4e", 0.3785, 0.1093, 0.8341], ["Sb", "4e", 0.1241, 0.5616, 0.2409], ["Sb", "4e", 0.3712, 0.0634, 0.2027]], "relaxed_in": "r²SCAN+rVV10", "starting_structure": "a calculated one from the Alexandria database", "slab": {"atoms": 60, "thickness_A": 26.9, "surface_cell": {"a": 8.81, "b": 11.08, "gamma": 85.1}}}, "ground_state": {"method": "r²SCAN+rVV10", "program": "dft", "energy_above_hull_meV_per_atom": 50, "magnetic_order": "none"}, "notes_on_the_results": {"notes": ["Relaxing moves Ba atoms by up to 1.2 Å, so the values are of a face that has rearranged, and may no longer end as it was cut.", "The lowest of the face's empty states lies only 1.42 eV under the vacuum level, and so may reach well outside the face.", "The cut breaks 8.2 Ba–Sb (3.54 to 3.85 Å) and 2.1 Sr–Sb (3.15 Å) bonds per nm², besides 4.1 Ba–Ba (4.36 to 4.42 Å) and 4.1 Ba–Sr (3.97 to 4.06 Å) contacts, for the two new faces together."]}, "run_times": {"this_property": ["The learned potential PET-OMat, first guess at the structure, which DFT may not use (20 atoms): 8 s on 4 vCPUs (Intel Xeon).", "The learned potential PET-OMat, screening and relaxations of candidate slabs, 4 runs (at most 128 atoms): from 46 s (1 face) to 6.9 min (14 faces) on 16 vCPUs (AMD EPYC), summing to 10 min.", "r²SCAN+rVV10 relaxation in a fixed cell, 7 runs (4 k-points, cell with vacuum): from 10 s (20 atoms, 4 steps) to 1.7 min (40 atoms, 16 steps) on 16 vCPUs, summing to 5.2 min.", "r²SCAN+rVV10 single point, 9 runs: from 10 s (20 atoms, 3×3×3 k-mesh) to 41 s (60 atoms, 6 k-points, cell with vacuum) on 16 vCPUs (AMD EPYC), summing to 2.8 min.", "r²SCAN+rVV10 single point, 4 runs (20 atoms): from 23 s to 27 s (both of those: 4 k-points, cell with vacuum) on 4 vCPUs (AMD EPYC), summing to 97 s.", "r²SCAN+rVV10 single point with band energies, 4 runs: from 10 s (20 atoms, 3×3×3 k-mesh, bands at 1 k-point) to 2.8 min (60 atoms, 6 k-points, bands at 17 k-points, cell with vacuum) on 16 vCPUs (AMD EPYC), summing to 4.7 min.", "r²SCAN+rVV10 single point with band energies (20 atoms, 12 k-points, bands at 1 k-point): 22 s on 4 vCPUs (AMD EPYC).", "HSE06 single point with band energies (20 atoms, 12 k-points, bands at 1 k-point): 27 s on 32 vCPUs (AMD EPYC).", "HSE06 single point, 3 runs (4 k-points, cell with vacuum): from 28 s (20 atoms) to 98 s (40 atoms) on 16 vCPUs (AMD EPYC), summing to 2.8 min.", "Together these used 7.2 vCPU-hours.", "These runs were for 4 cuts of its faces together."]}}